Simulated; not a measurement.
{"formula": "RbPbVBr6", "space_group": "C2", "property": "relaxed structure and formation energy", "method": {"name": "r²SCAN+U+rVV10 (U = 1 eV on V)", "program": "dft", "known_error": "On oxides and halides with a U in our tests, it missed measured formation enthalpies by 0.03 eV per atom and volumes by 2% on average. Its competing phases and elements may have used any of our builds. Put on one zero, their energies agreed within 0.13 meV per atom in nine of ten, but about one magnetic run in fifty ended in another state."}, "notes": ["A learned potential took the relaxation's first steps, and DFT finished it. No distortion of lower symmetry was looked for, except any that an order of spins or orbitals brings, so the crystal may be unstable against one.", "The values with spin–orbit coupling rest on a further run, with no atom moved and the spins started along c. All the others leave it out. In our tests on four compounds of Pb, formation energies lay 0.12 eV per atom below measured enthalpies on average without the coupling, and 0.03 below with it.", "The hull is built from a list of measured and predicted phases of these elements, in the same method. Most of those were relaxed by a learned potential and then loosely by DFT, which in a few left the potential's cell as it was.", "The energies of the metals with a U, and of O₂, F₂ and Cl₂, each have a shift that is fitted to measured formation enthalpies.", "A label such as Br1 counts that element's sites, in the structure's order.", "The crystal's structure is within 0.1 Å of space group P312.", "The formation energy is relative to bcc Rb, fcc Pb, V's fitted energy and solid Br₂.", "Our list of phases has no other structure of this formula, so none was compared.", "In our tests on five chlorides and bromides, the gap in r²SCAN with a U was up to 1.5 eV too narrow.", "r²SCAN+U+rVV10 can choose the wrong magnetic order, or give one to a crystal that really has none.", "With a U, an order of the d orbitals can distort a crystal far more than it really does."], "caution": "Some of these results are doubtful; see the notes after them.", "values": {"formation_energy_eV_per_atom": -1.222, "energy_above_hull_meV_per_atom": 65, "band_gap_eV": 1.1, "gap_is_direct": true, "least_direct_gap_eV": 1.1, "density_g_per_cm3": 4.21, "volume_Å3_per_atom": 36.1, "magnetic_order": "ferromagnetic", "kind_of_order_is_decided_in_this_method": false, "net_moment_μB_per_formula_unit": 2.0, "formation_energy_with_spin_orbit_eV_per_atom": -1.189, "band_gap_with_spin_orbit_eV": 1.07, "dimensions_of_bonding": 3, "is_polar": false, "nearest_neighbours_Å": {"V–Br": 2.56, "Pb–Br": 3.0, "Rb–Br": 3.36}, "neighbours": {"Rb": "6 Br at 3.36 Å [RbBr₆ octahedron, angles 84 to 98°]", "Pb": "6 Br (2 at 3.00 and 4 at 3.01 Å) [PbBr₆ octahedron, angles 74 to 97°]", "V": "6 Br (4 at 2.56 and 2 at 2.57 Å) [VBr₆ octahedron, angles 88 to 95°]", "Br1": "1 V at 2.57 Å, 1 Pb at 3.00 Å (V–Br–Pb 99°) and 1 Rb at 3.36 Å", "Br2": "1 V at 2.56 Å, 1 Pb at 3.01 Å and 1 Rb at 3.36 Å", "Br3": "1 V at 2.56 Å, 1 Pb at 3.01 Å and 1 Rb at 3.36 Å"}, "lowest_mixture_of_other_formulas": [{"formula": "RbPb2Br5", "space_group": "I4/mcm", "share_of_atoms": 0.444, "formation_energy_eV_per_atom": -1.324, "structure_is_from": "the Materials Project"}, {"formula": "VBr3", "space_group": "P-1", "share_of_atoms": 0.296, "formation_energy_eV_per_atom": -1.048, "structure_is_by_analogy": true}, {"formula": "Rb3V2Br9", "space_group": "P6_3/mmc", "share_of_atoms": 0.259, "formation_energy_eV_per_atom": -1.499, "structure_is_from": "the Materials Project"}], "energy_above_that_mixture_meV_per_atom": 65}, "structure": {"cell": {"a": 7.3, "b": 12.741, "c": 6.986, "beta": 90.02}, "sites": [["Rb", "2a", 0, 0, 0], ["Pb", "2b", 0, 0.6653, 0.5], ["V", "2b", 0, 0.333, 0.5], ["Br", "4c", 0.1288, 0.477, 0.7192], ["Br", "4c", 0.1489, 0.1955, 0.7178], ["Br", "4c", 0.2178, 0.8273, 0.7168]], "relaxed_in": "r²SCAN+U+rVV10 (U = 1 eV on V)", "before_relaxation": {"source": "a calculated one from the Alexandria database", "space_group": "P312", "cell": {"a": 7.401, "c": 7.385}, "sites": [["Rb", "1a", 0, 0, 0], ["Pb", "1d", "1/3", "2/3", 0.5], ["V", "1f", "2/3", "1/3", 0.5], ["Br", "6l", 0.3919, 0.0472, 0.7048]]}}, "notes_on_the_results": {"notes": ["Another state ties with parallel spins, which are shown by convention.", "The crystal's relaxation began in space group P312 with 9 atoms in the primitive cell, and didn't keep that symmetry.", "Through its 6 Br, Pb shares edges with 3 V. Through its 6 Br, V shares edges with 3 Pb. That count leaves out Rb.", "The magnetic order is undecided, since the lowest states are too close to rank with confidence.", "The gap depends on the order: in r²SCAN+U+rVV10 and on the same k-points, another state, with opposed spins and no net moment, has a gap that is 0.07 eV wider.", "Occupations of the d shells' natural orbitals, out of 1 for each spin, with U = 1 eV on V: V, majority 0.99 × 2, 0.31, 0.30, 0.15 and minority 0.23 × 2, 0.08, 0.06 × 2.", "The electrons with a U may settle in several states, and this is the lowest that a search found in this cell. The orbitals with a U have less symmetry than the starting structure, and the atoms were free to follow.", "The band gap is direct, at a point near k = (0.19, 0, 0.49). Both edges of the gap belong to the majority spin. The conduction bands are as low at Γ, to within 0.01 eV. Here k is in the reciprocal axes of the conventional cell."]}, "run_times": {"relaxation_and_ground_state": ["The learned potential PET-OMat, first guess at the structure, which DFT may not use (9 atoms): 7 s on 4 vCPUs (AMD EPYC).", "r²SCAN+U+rVV10 single point, 12 runs (9 atoms): from 23 s (16 k-points, spin-polarised, light settings) to 85 s (36 k-points, spin-polarised) on 4 vCPUs (Intel Xeon), summing to 8.3 min.", "r²SCAN+U+rVV10 single point, 7 runs (spin-polarised, light settings): from 11 s (18 atoms, 18 k-points) to 31 s (36 atoms, 12 k-points) on 16 vCPUs (Intel Xeon), summing to 2.4 min.", "r²SCAN+U+rVV10 search for the lowest filling of the orbitals, 3 runs (9 atoms, spin-polarised, light settings): from 54 s to 4.9 min (both of those: 8 k-points) on 4 vCPUs (Intel Xeon), summing to 9.2 min.", "r²SCAN+U+rVV10 relaxation, 6 runs (spin-polarised): from 23 s (9 atoms, 32 k-points, 3 steps) to 39 s (18 atoms, 60 k-points, 2 steps) on 16 vCPUs (Intel Xeon), summing to 3.1 min.", "r²SCAN+U+rVV10 single point with band energies, 5 runs (9 atoms, spin-polarised): from 11 s (3×3×3 k-mesh, bands at 17 k-points) to 37 s (120 k-points, bands at 33 k-points) on 16 vCPUs (Intel Xeon), summing to 2.2 min.", "r²SCAN+U+rVV10+SOC single point with band energies (9 atoms, 3×3×3 k-mesh, bands at 17 k-points): 18 s on 16 vCPUs (Intel Xeon).", "Together these used 3.3 vCPU-hours."]}}